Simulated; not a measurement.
{"reaction": "[Mg(NMe2)2]2 → 2 Mg(NMe2)2", "what": "Splitting the dimer of bis(dimethylamido)magnesium, in the gas", "ligands": {"NMe2": "dimethylamido"}, "about": "Each species is calculated as one uncharged molecule in vacuum, in its lowest form found, whatever its form in a real solid, liquid or vapour. Molecules are chosen to fill series, and some have never been made.", "series": ["Splitting the dimer of M(NMe2)2, in the gas", "Splitting the dimer of MgZ2, in the gas"], "method": {"program": "The DFT code, in Gaussian basis sets, with all electrons and scalar relativity (X2C).", "structures": "Shapes, conformers and spins were searched with the learned potential OrbMol-v2. The lowest few of each spin were then relaxed in PBE0-D3(BJ), which also gave the harmonic vibrations. That used x2c-TZVPPall on C and H, and the energies' basis on other atoms.", "energies": "Single points on those structures, each with a search for lower electronic states, in x2c-TZVPPall (quadruple zeta from K on) with added diffuse functions, and with no counterpoise correction. Open shells are unrestricted, and so is a singlet where that lowers it. Each species has the spin that is lowest in ωB97M-V, which is the main method. ωB97M(2) is a double hybrid.", "CCSD(T)": "On restricted Hartree–Fock orbitals, in x2c-TZVPPall, plus MP2's change on going to x2c-QZVPPall with added diffuse functions. Hf to Hg instead have cc-pwCVTZ-PP and cc-pwCVQZ-PP, with core potentials. The valence is correlated, with any shells just under it, and the rest is frozen. It isn't extrapolated to a complete basis.", "thermal_terms": "An ideal gas at 1 bar, of rigid rotors with PBE0-D3(BJ)'s unscaled harmonic vibrations. The entropy of modes under about 100 cm⁻¹ is damped by Grimme's formula. Only one conformer counts, so entropies and free energies of floppy molecules are rough. All the methods share these terms, and the spin–orbit shift.", "charges_and_bond_orders": "Intrinsic charges and spin populations come from the DFT code's own form of intrinsic atomic orbitals, and bond orders are Wiberg–Mayer indices in similar orbitals.", "spin_orbit_coupling": "Only degenerate radicals' first-order lowering is counted, from their PBE0 orbitals, or for a free atom from the DFT code's built-in PBE atom."}, "check_against_measurements": "This reaction counts as unchecked, as the check had too few cases like it. On 20 measured enthalpies of splitting dimers (halides of Li, Na, K, Al, Ga, In, Sn and Fe, and Al2Me6), ωB97M-V is off by a mean of 5 kJ/mol (3.1%), and passes the marks that were set beforehand.", "check_of_the_search": "Of 139 random reactions that were searched again, with 2.5 times the effort and other random starts, 0 of 263 species and 2 of 32 saddles came out over 4 kJ/mol lower. The largest fall in a barrier was 41 kJ/mol (13%). The reaction enthalpies moved by a mean of 0.1 kJ/mol (0.04%). That leaves out 1 whose repeat hadn't ended.", "products_less_reactants": {"enthalpy_at_298_K_kJ_per_mol": {"ωB97M-V": 251.0, "PBE0-D3(BJ)": 258.5, "r²SCAN-D4": 255.4, "ωB97M(2)": 253.5, "CCSD(T)": 258.9}, "agreement": "The 5 values agree on its sign. They span 8 kJ/mol, or 3% of ωB97M-V's.", "its_parts_kJ_per_mol": {"ωB97M-V electronic energy": 257.6, "spin–orbit shift": 0.0, "PBE0-D3(BJ) zero-point energy": -6.5, "heating to 298 K": 0.0}, "PBE0-D3(BJ)_entropy_at_298_K_J_per_mol_K": 183, "ωB97M-V_Gibbs_energy_at_1_bar_kJ_per_mol": {"298 K": 196, "500 K": 157, "700 K": 119}, "D3(BJ)_dispersion's_part_of_PBE0's_value_kJ_per_mol": 30.1}, "ceilings_on_the_rate": {"method": "A rough ceiling, as no path was searched: the equilibrium constant, times the rate at which the two products would rejoin if every collision of hard spheres 5 Å across did so, and at most kT/h. A barrier to rejoining, a change of spin or the need to line up makes the real rate lower, perhaps by powers of ten. It's the forward rate alone, in the high-pressure limit, so a small molecule at a reactor's pressure can be far slower, and a surface far faster. The rates aren't checked against measurements, and an error of 10 kJ/mol changes one 8-fold at 300 °C. The methods share their entropies, whose error can be tenfold too, and isn't in the spread.", "200 °C": {"log10_of_the_rate_per_s": {"ωB97M-V": -8.5, "PBE0-D3(BJ)": -9.4, "r²SCAN-D4": -9.0, "ωB97M(2)": -8.8, "CCSD(T)": -9.4}, "spread_across_methods_in_powers_of_ten": 0.9, "in_ωB97M-V": {"set_by": "the products' parting", "ΔH_kJ_per_mol": 248, "log10_of_the_prefactor_of_exp(−ΔH/RT)_per_s": 18.9}}, "300 °C": {"log10_of_the_rate_per_s": {"ωB97M-V": -3.7, "PBE0-D3(BJ)": -4.4, "r²SCAN-D4": -4.1, "ωB97M(2)": -3.9, "CCSD(T)": -4.4}, "spread_across_methods_in_powers_of_ten": 0.7, "in_ωB97M-V": {"set_by": "the products' parting", "ΔH_kJ_per_mol": 247, "log10_of_the_prefactor_of_exp(−ΔH/RT)_per_s": 18.8}}, "400 °C": {"log10_of_the_rate_per_s": {"ωB97M-V": -0.3, "PBE0-D3(BJ)": -0.9, "r²SCAN-D4": -0.6, "ωB97M(2)": -0.5, "CCSD(T)": -0.9}, "spread_across_methods_in_powers_of_ten": 0.6, "in_ωB97M-V": {"set_by": "the products' parting", "ΔH_kJ_per_mol": 245, "log10_of_the_prefactor_of_exp(−ΔH/RT)_per_s": 18.7}}}, "species": [{"species": "[Mg(NMe2)2]2", "name": "bis(dimethylamido)magnesium dimer", "formula": "C8H24Mg2N4", "spin": "singlet", "starts_relaxed": {"by the learned potential": 72, "by DFT, until clearly higher": 2}, "in_PBE0-D3(BJ)": {"bonds_to_the_centre": [{"ligand": "NMe2", "count": 2, "binds": "bridging", "distances_Å": {"Mg–N": [2.071, 2.073]}, "sum_of_those_bonds'_orders": 0.42, "ligand's_intrinsic_charge_e": -0.77}, {"ligand": "NMe2", "count": 2, "distances_Å": {"Mg–N": 1.905}, "bond_order": 0.38, "relaxed_force_constant_N_per_m": 252, "ligand's_intrinsic_charge_e": -0.81}], "angles_degrees": {"N–Mg–N": [93, 133, 134]}, "distance_between_the_centres_Å": 2.863, "bond_order_between_the_centres": 0.0, "centre's_charge_e": {"intrinsic": 1.58, "Bader": 1.69}, "dipole_moment_D": 0.13, "highest_filled_level_eV": -5.05, "orbital_gap_eV": 4.29, "zero_point_energy_kJ_per_mol": 855.3, "entropy_at_298_K_J_per_mol_K": 640, "strongest_harmonic_infrared_bands_[cm⁻¹,km/mol]": [[612, 218], [1010, 233], [2925, 880], [2968, 279], [3049, 208]], "atoms_Å": "Mg 0.000 0.000 0.000; C 0.350 -2.865 0.840; N 0.965 -1.833 0.016; C 1.226 -2.377 -1.311; H 0.141 -2.492 1.848; H -0.603 -3.218 0.421; H 0.996 -3.748 0.950; H 1.687 -1.627 -1.962; H 1.906 -3.240 -1.280; H 0.306 -2.716 -1.810; C -2.168 1.951 -0.517; N -1.710 0.592 -0.593; C -2.713 -0.251 -1.179; H -3.081 2.059 0.095; H -2.410 2.374 -1.508; H -1.407 2.602 -0.071; H -3.654 -0.258 -0.601; H -2.984 0.059 -2.204; H -2.371 -1.291 -1.241; Mg 2.576 -0.870 0.896; C 1.393 1.579 2.142; N 1.627 0.970 0.840; C 2.246 1.954 -0.040; H 0.929 0.867 2.833; H 2.325 1.926 2.612; H 0.725 2.451 2.080; H 2.436 1.531 -1.033; H 1.612 2.841 -0.183; H 3.210 2.312 0.349; C 5.245 -0.632 2.170; N 4.257 -1.473 1.557; C 4.705 -2.836 1.510; H 6.207 -0.639 1.626; H 5.477 -0.934 3.207; H 4.911 0.410 2.210; H 5.638 -2.958 0.932; H 4.909 -3.251 2.514; H 3.956 -3.486 1.044"}}, {"species": "Mg(NMe2)2", "name": "bis(dimethylamido)magnesium", "formula": "C4H12MgN2", "spin": "singlet", "starts_relaxed": {"by the learned potential": 32, "by DFT, until clearly higher": 1}, "in_PBE0-D3(BJ)": {"bonds_to_the_centre": [{"ligand": "NMe2", "count": 2, "distances_Å": {"Mg–N": 1.894}, "bond_order": 0.39, "relaxed_force_constant_N_per_m": 267, "ligand's_intrinsic_charge_e": -0.81}], "angles_degrees": {"N–Mg–N": [180]}, "centre's_charge_e": {"intrinsic": 1.62, "Bader": 1.68}, "dipole_moment_D": 0.03, "highest_filled_level_eV": -5.43, "orbital_gap_eV": 4.47, "zero_point_energy_kJ_per_mol": 424.4, "entropy_at_298_K_J_per_mol_K": 411, "strongest_harmonic_infrared_bands_[cm⁻¹,km/mol]": [[1018, 226], [1217, 159], [2933, 601], [2950, 305], [3057, 189]], "atoms_Å": "Mg 0.000 0.000 0.000; C -0.494 -0.305 -2.903; N 0.435 -0.362 -1.808; C 1.743 -0.736 -2.274; H -1.497 -0.020 -2.567; H -0.593 -1.274 -3.421; H -0.194 0.429 -3.671; H 2.146 -0.022 -3.013; H 1.747 -1.725 -2.763; H 2.466 -0.784 -1.452; C -0.907 -0.600 2.752; N -0.430 0.373 1.807; C -0.316 1.666 2.427; H -0.235 -0.706 3.620; H -0.998 -1.592 2.298; H -1.900 -0.341 3.157; H -1.281 2.031 2.817; H 0.383 1.661 3.281; H 0.048 2.421 1.722"}}], "notes_on_the_results": {"remarks": ["The dimer is bridged by 2 NMe2."]}, "run_times": ["search over shapes, conformers and spins, with the learned potential OrbMol-v2, 2 runs (19 to 38 atoms): 78 to 936 s each on 4 vCPUs (AMD EPYC).", "PBE0-D3(BJ) relaxations and vibrations, in the DFT code (38 atoms): 444 s on 16 vCPUs (AMD EPYC).", "single points in four functionals, with PBE0's charges and bond orders, in the DFT code (38 atoms): 179 s on 16 vCPUs (AMD EPYC).", "PBE0-D3(BJ) relaxations and vibrations, in the DFT code (19 atoms): 42 s on 8 vCPUs (AMD EPYC).", "single points in four functionals, with PBE0's charges and bond orders, in the DFT code (19 atoms): 56 s on 8 vCPUs (AMD EPYC).", "CCSD(T) in a triple-zeta basis, and MP2 in a quadruple-zeta one, in the DFT code (38 atoms): 82 s on one H200.", "CCSD(T) in a triple-zeta basis, and MP2 in a quadruple-zeta one, in the DFT code (19 atoms): 221 s on 16 vCPUs (AMD EPYC)."]}